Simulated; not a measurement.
{"formula": "La3Cu3Au2", "space_group": "Cmcm", "property": "optical response and colour of a metal", "method": {"name": "r²SCAN", "program": "dft", "known_error": "In our tests on 21 metals, its reflectance near 633 nm missed the measured one by 4 percentage points in the median, but by 19 to 28 in copper, TiN and AuAl₂, and in an earlier test by 38 in VN."}, "notes": ["The spectrum is that of independent particles, without local fields or spin–orbit coupling. The free electrons' damping isn't calculated, but taken as 0.1 eV. The transitions between bands are smeared by 0.1 eV, and their lifetimes, which would smooth peaks and dips, are left out.", "A reflectance is a flat surface's at normal incidence, and the colour is that of its mirror reflection in daylight. They and ε are means over polarisations. The film is free-standing and has that mean ε, and the sunlight is AM1.5G. The sphere is far smaller than the wavelength, and a value for a range is a mean over photon energy.", "r²SCAN puts the filled d bands of Cu and Au too high, so any transitions from them begin too low, in a true metal by some tenths of an eV. r²SCAN misplaces the f levels of La, so the transitions from or to them are unreliable.", "The lowest plasmon is taken as the first energy at which ε₁ rises through zero with an ε₂ under 2, or under 5 if that zero is sharp. The strongest peak of energy loss can lie far higher. Over 8 eV ε₁ often grazes zero, so the plasmon can be many eV wide, and another zero could have counted. Its energy hasn't been tested against measurement."], "values": {"unscreened_plasma_energy_of_free_electrons_eV": 3.0, "least_unscreened_plasma_energy_over_polarisations_eV": 2.43, "polarisation_of_plasmon_and_onset": "along a", "lowest_plasmon_eV": 11.73, "interband_onset_eV": null, "reflectance_percent": {"450 nm": 43, "550 nm": 51, "633 nm": 64, "650 nm": 65}, "permittivity_at_633_nm": {"ε1": -8.2, "ε2": 10}, "interband_ε2": {"0.5 eV": 100, "0.75 eV": 68, "1 eV": 46, "1.25 eV": 31, "1.5 eV": 19, "2 eV": 9.8, "3 eV": 9.4, "5 eV": 5.0}, "plasmonic_quality_−ε1/ε2_at_633_nm": 0.79, "colour_CIELAB": {"L*": 78, "a*": 8, "b*": 10, "C*": 13}, "sunlight_absorbed_by_an_opaque_piece_percent": 36, "daylight_through_a_10_nm_film_percent": 43, "width_of_hyperbolic_range_eV": 0.0, "absorption_of_a_small_sphere_in_water_um2_per_um3": {"400 to 700 nm": 26, "700 to 1350 nm": 4.5}, "mean_interband_ε2_from_800_to_2500_nm": 50}, "structure": {"cell": {"a": 4.425, "b": 10.763, "c": 15.682}, "sites": [["La", "4c", 0, 0.1152, 0.25], ["La", "8f", 0, 0.3867, 0.092], ["Cu", "4c", 0, 0.8291, 0.25], ["Cu", "8f", 0, 0.0903, 0.0469], ["Au", "8f", 0, 0.318, 0.612]], "relaxed_in": "r²SCAN", "starting_structure": "a calculated one from the Alexandria database"}, "ground_state": {"method": "r²SCAN", "program": "dft", "energy_above_hull_meV_per_atom": 48, "magnetic_order": "none"}, "notes_on_the_results": {"notes": ["The free electrons' plasma energy is 3.00 eV (3.6 along a, 2.4 along b and 2.9 along c). The plasmon is given for light polarised along a, where the crystal conducts best. That polarisation's ε₁ first rises through zero at 5.57 eV, but with an ε₂ of 4.4 that is too damped to count as a plasmon. With such a loss a zero counts only if its width is under a fifth of its energy, and this one's width is 2.02 eV. The lowest zero that is sharp, or has little loss, is the plasmon at 11.73 eV.", "For light polarised along a, the ε₂ of the transitions between bands is already over 1 at 0.3 eV, the lowest energy that is looked at, so no onset is given. A clear window, in which it stays under 1 just above the plasmon, is looked for only where the plasmon lies under 5 eV.", "At 633 nm, depending on the polarisation, it reflects 66% along a, 62% along b and 62% along c, a contrast of 4 points.", "The absorption of a small sphere of it in water has no strong, clear peak between 0.5 and 5 eV, but rises to 72 μm² per μm³ by 5 eV. The sphere's plasmon needs ε₁ near −3.5 and a small ε₂.", "From 4.80 eV to 5.45 eV, ε₁ is negative for one polarisation and positive for another, and that is the widest of several such stretches. But to count as hyperbolic it has to be larger in size than ε₂ in both, and no such range is 0.05 eV wide. Within that stretch it comes nearest at 5.15 eV, where ε is −0.74 + 4.9i along a, 0.81 + 5.3i along b and 0.55 + 5.0i along c."]}, "run_times": {"this_property": ["r²SCAN single point with independent-particle optics (16 atoms, 160 k-points, 40-point k-mesh for the optics, 307 bands, k·p interpolation between the k-points): 8.9 min on 4 vCPUs (Intel Xeon)."]}}